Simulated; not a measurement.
{"formula": "MnFeB2", "space_group": "P2_1/m", "property": "magnetic moments under pressure", "method": {"name": "r²SCAN, from cells of slightly less and more volume with the shape and atoms relaxed, at 0 K", "program": "dft", "known_error": "In our tests of r²SCAN on three strongly magnetic metals, the net moment's fall with pressure was within 12% of the measured one in two of them, but three times too small in YFe₂, and in 29 crystals whose d ln m/d ln V was 1 or more, another meta-GGA found no magnetic order in half, and typically differed by a factor of two in the rest."}, "notes": ["The remaining notes are on the crystal's structure and ground state.", "r²SCAN puts the magnetic metals Cr, Fe and Co too low in energy beside many of their compounds, so one that has been made can seem unstable, most of all where that element is among its competing phases.", "r²SCAN can give a metal moments that are too large, or that the real one lacks, and can choose the wrong order."], "structure": {"cell": {"a": 4.085, "b": 2.934, "c": 5.503, "beta": 90.26}, "sites": [["Mn", "2e", 0.1216, 0.25, 0.1769], ["Fe", "2e", 0.3787, 0.25, 0.6762], ["B", "2e", 0.618, 0.25, 0.0342], ["B", "2e", 0.8859, 0.25, 0.5354]], "relaxed_in": "r²SCAN", "starting_structure": "a calculated one from the Open Quantum Materials Database"}, "values": {"log_moment_slope_with_log_volume": 1.51, "hydrostatic_bulk_modulus_GPa": 229}, "ground_state": {"method": "r²SCAN", "program": "dft", "energy_above_hull_meV_per_atom": 23, "magnetic_order": "ferromagnetic"}, "notes_on_the_results": {"notes": ["With 2% less and more volume (steps of 0.02 in ln V), and the shape and atoms relaxed, in the same magnetic order, the pressure changes by +4.90 and −4.26 GPa, which is a bulk modulus of 229 GPa. Each 1% of volume changes a by 0.36%, b by 0.27% and c by 0.37%, and the angles too.", "The integral of the spin density's size, which is 1.22 μB per atom, changes by −2.85% when squeezed and by +3.20% when stretched, so d ln m/d ln V is 1.51. The net moment changes by −0.111 and +0.130 μB per formula unit.", "The remaining notes are on the crystal's structure and ground state.", "The crystal lies 23 meV per atom above another structure of this formula, one from our own calculations in space group Amm2."]}, "run_times": {"this_property": ["r²SCAN relaxation in a fixed cell, 7 runs (8 atoms, 1,296 k-points, spin-polarised): from 22 s to 32 s (both of those: 3 steps) on 16 vCPUs (AMD EPYC), summing to 2.9 min."]}}